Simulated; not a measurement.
{"formula": "Ga0.491Al0.509As", "space_group": "F-43m", "property": "random alloy", "of": {"alloy": "Ga1-xAlxAs", "x": 0.509}, "method": {"name": "r²SCAN on a special quasirandom cell of 110 atoms, at 0 K and without the entropy of mixing; the gap is HSE06's without spin–orbit coupling, self-consistent on one k-point, plus what a dense mesh adds in the end members, and with degenerate band edges averaged", "program": "The DFT code, and icet 4.0 for the arrangement", "known_error": "In our tests on 14 alloys of tetrahedral semiconductors, the gap (with spin–orbit coupling, where that was calculated) was on average 0.2 eV narrower than the measured one (mostly at low temperature); outside the nitrides the bowing was on average 0.1 eV off, and usually too small; and six alloys' interaction parameters lay on average 0.03 eV from those fitted to phase diagrams, usually above."}, "notes": ["The gap with spin–orbit coupling is HSE06's, less the 0.10 eV that the coupling takes from the end members' gaps in r²SCAN, in proportion.", "The distances are means over each shared site's 4 nearest atoms.", "Our list of phases has no other structure of this formula, so none was compared."], "caution": "Some of these results are doubtful; see the notes after them.", "values": {"band_gap_eV": 2.06, "band_gap_with_spin_orbit_eV": 1.96, "gap_type": null, "valence_top_at": "Γ", "conduction_bottom_at": "Γ", "gaps_to_the_conduction_edge_at_other_points_eV": {"X": 2.07, "L": 2.22}, "bowing_at_this_x_eV": 0.27, "end_members_gaps_in_this_structure_eV": {"GaAs": 1.36, "AlAs": 2.09}, "mixing_energy_meV_per_atom": 3.3, "interaction_parameter_eV_per_shared_site": 0.026, "formation_energy_eV_per_atom": -0.538, "density_g_per_cm3": 4.47, "volume_Å3_per_atom": 22.83, "volume_above_vegards_law_percent": 0.0, "mean_nearest_neighbour_distances_Å": {"Ga–As": 2.46, "Al–As": 2.46}}, "structure": {"cell": {"a": 5.673}, "sites": [[{"Ga": 0.491, "Al": 0.509}, "4a", 0, 0, 0], ["As", "4c", 0.25, 0.25, 0.25]], "relaxed_in": "r²SCAN", "starting_structure": "one between the relaxed GaAs and AlAs, both begun in the structure of GaAs, which is a measured one from the Crystallography Open Database"}, "ground_state": {"method": "r²SCAN", "program": "dft", "energy_above_hull_meV_per_atom": 3}, "notes_on_the_results": {"notes": ["The direct and indirect gaps are too close to tell which is the smaller.", "The bowing is of the gap at Γ, which is 1.36 eV in GaAs and 2.87 in AlAs.", "The structure is the supercell's average, in GaAs's symmetry, and the atoms lie up to 0.01 Å from its sites. A learned potential took the relaxation's first steps, and DFT finished it.", "The formation energy is relative to α-Ga, fcc Al and black As (not its usual form)."]}, "run_times": {"this_property": ["r²SCAN single point, 6 runs (2 atoms): from 1 s (9×9×9 k-mesh) to 4 s (440 k-points) on 4 vCPUs, summing to 17 s.", "r²SCAN relaxation, 2 runs (2 atoms): 2 s (6×6×6 k-mesh, 2 steps) and 4 s (7×7×7 k-mesh, 4 steps) on 4 vCPUs.", "r²SCAN relaxation (110 atoms, 2×2×2 k-mesh, 3 steps): 19 min on 16 vCPUs (Intel Xeon).", "r²SCAN single point with band energies, 8 runs (2 atoms): from 1 s (8×8×8 k-mesh, bands at 2 k-points) to 3 s (6×6×6 k-mesh, bands at 11 k-points) on 4 vCPUs, summing to 13 s.", "r²SCAN single point with band energies (110 atoms, 1 k-point, bands at 8 k-points): 18 min on 16 vCPUs (Intel Xeon).", "The learned potential PET-MAD, relaxations of the shaken end members, with the choice of their supercell (110 atoms): 42 s on 4 vCPUs (Intel Xeon).", "HSE06 single point with band energies, 4 runs (2 atoms, bands at 3 k-points): from 6 s (6×6×6 k-mesh) to 17 s (55 k-points) on 16 vCPUs, summing to 53 s.", "icet and the learned potential PET-MAD, search for a special quasirandom structure, and its relaxation to start DFT from (110 atoms): 40 s on 4 vCPUs (AMD EPYC).", "r²SCAN+SOC single point with band energies, 2 runs (2 atoms, 55 k-points, bands at 3 k-points): 7 to 10 s each on 4 vCPUs.", "HSE06 single point with unfolded bands (110 atoms, 1 k-point, bands at 3 k-points): 22 min on 32 vCPUs (AMD EPYC).", "Together these used 22 vCPU-hours.", "Its runs, timed or not, include those on its pure end members."]}}